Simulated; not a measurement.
{"formula": "TaRhIrGa", "space_group": "I-4m2", "property": "Bader charges", "method": {"name": "r²SCAN, with Bader's analysis of the density", "program": "our DFT code", "known_error": "In our tests on over 100 crystals, our DFT code's and VASP's mean charges of an element differed by 0.01 e in the median, and by about 0.3 e at most, in perchlorates, where our DFT code's match a calculation with all the electrons."}, "notes": ["A Bader charge is not an oxidation state: in a salt it's usually smaller, and in an alloy it also counts how the atoms share the space.", "Our own script averages the atoms' charges, and gives any maximum of the density on a bond between two like atoms of a non-metal or metalloid to those atoms.", "Electrons between the atoms, as in an electride, count as an atom's unless the density has a maximum there.", "The values leave out spin–orbit coupling."], "structure": {"cell": {"a": 4.016, "c": 7.352}, "sites": [["Ta", "2a", 0, 0, 0], ["Rh", "2c", 0, 0.5, 0.25], ["Ir", "2d", 0, 0.5, 0.75], ["Ga", "2b", 0, 0, 0.5]], "relaxed_in": "r²SCAN", "starting_structure": "a calculated one from the Alexandria database"}, "values": {"mean_charges_e": {"Ta": 1.56, "Rh": -0.71, "Ir": -1.25, "Ga": 0.39}, "mean_basin_volumes_Å3": {"Ta": 12.3, "Rh": 16.1, "Ir": 19.1, "Ga": 11.8}}, "ground_state": {"method": "r²SCAN", "program": "our DFT code", "energy_above_hull_meV_per_atom": 0, "magnetic_order": "none"}, "run_times": {"this_property": ["Our DFT code, r²SCAN single point with Bader charges (4 atoms, 3,456 k-points): 29 s on 4 vCPUs (AMD EPYC)."]}}